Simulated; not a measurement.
{"subject": "A step of wet etching: the Si–Ge bond of Si(OSiH₃)₂(GeH₃)–GeH₃, attacked in water by HO₂⁻, as an oxidant, with 3 further water molecules", "context": "The cluster is a free molecule that stands for one site of SiGe under its native oxide, with no lattice to hold it. The etchant is met in the SC-1 clean. Clusters and etchants are crossed systematically, so this needn't be a workable etch, and one step's rate isn't a film's etch rate.", "cluster_smiles": "[SiH3]O[Si:1]([GeH3])(O[SiH3])[GeH3:2]", "etchant_smiles": "[O-:3][OH:4]", "numbered_atoms": "1 is the centre, 2 leaves it, and 3 or an atom like it attacks, and parts from 4. Protons on N, O, S and halogens are free to move, so the names are of the starting forms.", "total_charge": -1, "method": {"search": "A learned potential (OrbMol-v2), with a correction for the solvent that we fitted to DFT, searched at random for the complexes, intermediates and saddles, with protons passing directly or by way of the other molecules. It kept only paths on which the named etchant breaks the named bond, though a water may bind the centre too, and which leave the cluster's other bonds whole. So an attack by another of the molecules, on another bond or on a capping group may be faster. Most of that search ran on a quicker network that we taught to copy the potential, which then refined the lowest. All structures are closed shells, so no path by way of radicals, or of the solid's own electrons and holes, was searched.", "structures_and_vibrations": "B3LYP-D4 in PySCF, in a C-PCM continuum of water with SMD's radii (but at least 2 Å for metals), then converged the lowest candidates, followed each saddle downhill to both its ends by relaxations in short steps, and gave the vibrations, by differences of its forces. Its basis is def2-SVP on H to F, and def2-TZVP on heavier atoms without the main groups' f functions, with diffuse functions on N, chalcogens and halogens. Every structure, vibration and energy here is from DFT or beyond. ", "energies": "Final energies are single points by PySCF, in the def2-TZVPD basis with density fitting, in SMD's continuum of water at 25 °C, with SMD18's radii for Br and I and at least 2 Å for each metal. Elements past Kr have def2's scalar-relativistic core potentials, and there is no other relativity, no spin–orbit coupling and no counterpoise correction. The second continuum is C-PCM, with 1.2 times the van der Waals radii (1.32 Å for H, and at least 2.4 Å for metals) and no surface tensions. The values in a vacuum are on the same structures. There most ions with two or more negative charges don't bind their last electrons, which only the basis holds in. CCSD(T) is a composite estimate of its basis limit in a vacuum, with ωB97M-V's solvation energy added: Hartree–Fock in quadruple zeta, MP2's correlation extrapolated from triple and quadruple zeta (both by PySCF), and Psi4's DLPNO-CCSD(T) less its local MP2 in triple zeta, with its normal cut-offs, but for a tight one on pairs and looser ones on triples. The bases are jun-cc-pV(n+d)Z for H, B to F and Al to Cl, cc-pwCVnZ for the d block, and aug-cc-pwCVnZ less its highest diffuse shell for the heavier p block, with core potentials from Cu on. The d block's outer cores and the heavier p block's d shells are correlated, and other cores are frozen. On 14 small reactions of ours, the local approximation was 0.014 eV (0.6% of their mean size) from canonical CCSD(T) on average, and at most 0.04 eV (3%), and bound every complex a little too weakly.", "charges_and_bond_orders": "Charges, Wiberg's bond orders (both in intrinsic atomic orbitals) and frontier levels are ωB97M-V's in SMD. Atoms are numbered by their lines in that point's own structure, and angles are in degrees.", "free_energies": "A free energy adds to each method's energy the zero-point and thermal terms of a rigid rotor and harmonic oscillator, with Grimme's free-rotor entropy for soft modes, at 1 mol/L. Each state is the lowest arrangement that was found for it, with no symmetry number or entropy of conformers, so values are for one bond. Changes of conformer and of hydrogen bonds, the moves of protons away from an intermediate's centre or within the reactants' and products' complexes, and a metal's uptake of water are all taken to be fast.", "barriers_and_rates": "The barrier is the largest rise in free energy along the path, from the separate reactants, their complex, or any intermediate that is reached before that rise's top. B3LYP-D4, with estimated thermal terms, judges which minima off the path are so reached. But where such a minimum seemed deep enough to raise the barrier, and its way in lay within about 30 kJ/mol of that top, ωB97M-V at 25 °C settles it for all methods. Every method's barrier is along the path that is lowest by ωB97M-V, which needn't be its own lowest. Rates are Eyring's, with no tunnelling or recrossing. The continuum is that of pure water at 25 °C at every temperature, which is a rough stand-in for a hot or concentrated bath, and its own entropy is counted in the energy. Bringing molecules together costs a gas's entropy here, so a barrier from the separate reactants probably grows too fast with temperature, by roughly 15 kJ/mol in 100 K, and these rates give no reliable activation energy."}, "known_errors": "These calculations missed their check against measurements, in every method. On 31 measured rates of molecules in water, ωB97M-V's barriers are 13 kJ/mol (17%) off on average, which is over a hundredfold in rate. It orders 49 of 53 clearly different pairs of molecules' rates rightly, but its differences are about as far off as the measured ones are large. Against 19 etch rates of Si, Ge and their compounds, each taken as one site's barrier, it's 27 kJ/mol (30%) off, and orders only 16 of 21 clear pairs rightly, so it doesn't predict selectivities. Its 22 activation energies are 30 kJ/mol (51%) too low on average. No molecule tested an oxidation, fluoride's attack on Si, or any bond of Si or Ge but Si–O, and nothing tested HfO₂, ZrO₂, a low-k film or any III–V compound but AlN. For bonds of Ge, ωB97M-V rightly makes SiGe slower than Si in TMAH, but with a barrier 40 kJ/mol (46%) too high. That of Ge in H₂O₂ is 57 (83%) too high, which wrongly makes it slower than Si there, though it really etches far faster. In our oxidations by peroxides, ωB97M-V is on average 14 kJ/mol (about 12% of the barrier) above CCSD(T) at 100 highest saddles whose O–O is over 1.7 Å, by up to 49, but on average level with it at 292 shorter ones. So a barrier with a long O–O is probably too high, and its choice between two mechanisms with unlike O–O lengths is unreliable. The products' complex is the lowest oxidised form that was found, which may lie further steps beyond the last saddle. In our own tests, three new searches in place of the one, with an earlier and less thorough way of following them up, moved 102 barriers by 4 kJ/mol (6%) on average, 13 of them by over 10, and by at most 26. Converging and vibrating the structures again in a triple-zeta basis on every atom moved 21 smaller cases' barriers by 1.2 kJ/mol (1.4%) on average, and by at most 4. The forces leave out the grid's response. Adding it, on a finer grid, moved 34 structures' free energies by 0.3 kJ/mol on average (0.4% of a typical barrier), and by at most 3.", "separate_reactants": {"about": "The zero of every level is the cluster alone at 1 mol/L, and the etchant together with its waters at 1 mol/L, each in the continuum. The etchant's waters are arranged as in a further search, for forms with fewer hydrogen bonds, whose softer vibrations lower the free energy. ", "cluster": {"centre": "Si3", "centre's_charge": 1.13, "centre's_neighbours": [{"atoms": "Si3–Ge5", "group": "GeH₃, which leaves", "length_ang": 2.393, "bond_order": 0.92, "charge": 0.18}, {"atoms": "Si3–O2", "group": "O(Si)", "length_ang": 1.647, "bond_order": 0.73, "charge": -1.0, "hydrogen_bonds_accepted": 0, "angle_from_the_leaving_atom": 110}, {"atoms": "Si3–Ge4", "group": "GeH₃", "length_ang": 2.393, "bond_order": 0.92, "charge": 0.18, "angle_from_the_leaving_atom": 115}, {"atoms": "Si3–O6", "group": "O(Si)", "length_ang": 1.648, "bond_order": 0.73, "charge": -1.0, "hydrogen_bonds_accepted": 0, "angle_from_the_leaving_atom": 107}], "highest_filled_eV": -8.925, "lowest_empty_eV": 0.889}, "etchant_with_its_waters": {"molecules": "HO₂⁻ + 3 H₂O", "highest_filled_eV": -8.871, "imaginary_modes_counted_as_real_per_cm": ["54i"]}}, "mechanism": "oxidation in several steps", "lowest_path_found": [{"point": "the reactants' complex", "molecules": "Ge₂Si₃H₁₂O₂ + HO₂⁻ + 3 H₂O", "free_energy_at_25_C_kJ_per_mol": {"ωB97M-V": 37.2, "PBE0-D3(BJ)": 38.3, "r²SCAN-D4": 34.7, "LC-ωPBE-D3(BJ)": 39.2, "ωB97M-V in C-PCM": 44.9}, "energy_without_thermal_terms_by_ωB97M-V_kJ_per_mol": -33.0, "centre": "Si3", "centre's_charge": 1.11, "centre's_neighbours": [{"atoms": "Si3–Ge7", "group": "GeH₃, which leaves", "length_ang": 2.398, "bond_order": 0.91, "charge": 0.17}, {"atoms": "Si3–O2", "group": "O(Si)", "length_ang": 1.66, "bond_order": 0.7, "charge": -0.99, "hydrogen_bonds_accepted": 1, "angle_from_the_leaving_atom": 109}, {"atoms": "Si3–Ge4", "group": "GeH₃", "length_ang": 2.391, "bond_order": 0.93, "charge": 0.19, "angle_from_the_leaving_atom": 113}, {"atoms": "Si3–O5", "group": "O(Si)", "length_ang": 1.65, "bond_order": 0.74, "charge": -0.99, "hydrogen_bonds_accepted": 1, "angle_from_the_leaving_atom": 110}], "imaginary_modes_counted_as_real_per_cm": ["4i"]}, {"point": "held point 1", "what": "No clearly lower saddle was found for this part, in which Si3–O8 forms. So B3LYP-D4 held that bond at a series of lengths, and relaxed each structure from its neighbour, starting from an arrangement that the learned potential had searched for. This is that scan's highest point.", "scan's_lengths_ang": [1.83, 1.91, 2.06, 2.22, 2.38, 2.55, 2.71, 2.87, 3.03, 3.18, 3.35, 3.5], "scan's_B3LYP-D4_energies_above_a_minimum_with_the_bond_whole_kJ_per_mol": [5.7, 5.8, 11.2, 18.3, 23.5, 25.9, 27.1, 28.3, 29.9, 32.0, 34.3, 36.5], "free_energy_at_25_C_kJ_per_mol": {"ωB97M-V": 48.6, "PBE0-D3(BJ)": 49.7, "r²SCAN-D4": 46.5, "LC-ωPBE-D3(BJ)": 52.5, "ωB97M-V in C-PCM": 52.4}, "energy_without_thermal_terms_by_ωB97M-V_kJ_per_mol": -27.7, "centre": "Si3", "centre's_charge": 1.11, "centre's_neighbours": [{"atoms": "Si3–Ge7", "group": "GeH₃, which leaves", "length_ang": 2.397, "bond_order": 0.92, "charge": 0.18}, {"atoms": "Si3–O2", "group": "O(Si)", "length_ang": 1.664, "bond_order": 0.7, "charge": -0.99, "hydrogen_bonds_accepted": 1, "angle_from_the_leaving_atom": 107}, {"atoms": "Si3–Ge4", "group": "GeH₃", "length_ang": 2.395, "bond_order": 0.92, "charge": 0.19, "angle_from_the_leaving_atom": 115}, {"atoms": "Si3–O5", "group": "O(Si)", "length_ang": 1.649, "bond_order": 0.73, "charge": -1.0, "hydrogen_bonds_accepted": 0, "angle_from_the_leaving_atom": 110}, {"atoms": "Si3–O8", "group": "O(O)", "length_ang": 3.505, "bond_order": 0, "charge": -0.59, "hydrogen_bonds_accepted": 2, "angle_from_the_leaving_atom": 74}]}, {"point": "intermediate 1", "what": "an adduct", "molecules": "Ge₂Si₃H₁₃O₄⁻ + 3 H₂O", "free_energy_at_25_C_kJ_per_mol": {"ωB97M-V": 6.5, "PBE0-D3(BJ)": 13.5, "r²SCAN-D4": 3.3, "LC-ωPBE-D3(BJ)": 19.1, "ωB97M-V in C-PCM": -6.5}, "energy_without_thermal_terms_by_ωB97M-V_kJ_per_mol": -82.5, "centre": "Si3", "centre's_charge": 1.18, "centre's_neighbours": [{"atoms": "Si3–Ge7", "group": "GeH₃, which leaves", "length_ang": 2.411, "bond_order": 0.87, "charge": 0.13}, {"atoms": "Si3–O2", "group": "O(Si)", "length_ang": 1.707, "bond_order": 0.65, "charge": -0.99, "hydrogen_bonds_accepted": 1, "angle_from_the_leaving_atom": 114}, {"atoms": "Si3–Ge4", "group": "GeH₃", "length_ang": 2.418, "bond_order": 0.85, "charge": 0.13, "angle_from_the_leaving_atom": 127}, {"atoms": "Si3–O5", "group": "O(Si)", "length_ang": 1.778, "bond_order": 0.5, "charge": -1.03, "hydrogen_bonds_accepted": 0, "angle_from_the_leaving_atom": 93}, {"atoms": "Si3–O8", "group": "O(O)", "length_ang": 1.824, "bond_order": 0.51, "charge": -0.54, "hydrogen_bonds_accepted": 1, "angle_from_the_leaving_atom": 92}]}, {"point": "saddle 1", "what": "Between the two ends of its descents, Ge7–O9 forms, Si3–Ge7 breaks and O8–O9 breaks.", "unstable_mode_per_cm": "334i", "that_mode_mostly_changes": ["O8–O9", "Ge7–O9"], "free_energy_at_25_C_kJ_per_mol": {"ωB97M-V": 23.4, "PBE0-D3(BJ)": 18.0, "r²SCAN-D4": -8.2, "LC-ωPBE-D3(BJ)": 46.4, "ωB97M-V in C-PCM": 15.3}, "energy_without_thermal_terms_by_ωB97M-V_kJ_per_mol": -56.7, "centre": "Si3", "centre's_charge": 1.3, "centre's_neighbours": [{"atoms": "Si3–Ge7", "group": "GeH₃, which leaves", "length_ang": 2.564, "bond_order": 0.61, "charge": 0.06}, {"atoms": "Si3–O2", "group": "O(Si)", "length_ang": 1.753, "bond_order": 0.53, "charge": -1.0, "hydrogen_bonds_accepted": 2, "angle_from_the_leaving_atom": 165}, {"atoms": "Si3–Ge4", "group": "GeH₃", "length_ang": 2.416, "bond_order": 0.84, "charge": 0.1, "angle_from_the_leaving_atom": 91}, {"atoms": "Si3–O5", "group": "O(Si)", "length_ang": 1.672, "bond_order": 0.65, "charge": -1.01, "hydrogen_bonds_accepted": 0, "angle_from_the_leaving_atom": 96}, {"atoms": "Si3–O9", "group": "O(O)", "length_ang": 1.708, "bond_order": 0.68, "charge": -0.56, "hydrogen_bonds_accepted": 0, "angle_from_the_leaving_atom": 72}], "other_changing_bonds": [{"atoms": "Ge7–O9", "length_ang": 2.61, "bond_order": 0.13}, {"atoms": "O8–O9", "length_ang": 1.591, "bond_order": 0.84}]}, {"point": "the products' complex", "molecules": "GeSi₃H₉O₃⁻ + GeH₄O + 3 H₂O", "free_energy_at_25_C_kJ_per_mol": {"ωB97M-V": -461.2, "PBE0-D3(BJ)": -442.7, "r²SCAN-D4": -456.1, "LC-ωPBE-D3(BJ)": -453.3, "ωB97M-V in C-PCM": -464.1}, "energy_without_thermal_terms_by_ωB97M-V_kJ_per_mol": -539.5, "centre": "Si3", "centre's_charge": 1.53, "centre's_neighbours": [{"atoms": "Si3–Ge7", "group": "GeH₃(O), which leaves", "length_ang": 4.09, "bond_order": 0, "charge": 0.81}, {"atoms": "Si3–O2", "group": "O(Si)", "length_ang": 1.655, "bond_order": 0.68, "charge": -1.01, "hydrogen_bonds_accepted": 0}, {"atoms": "Si3–Ge4", "group": "GeH₃", "length_ang": 2.383, "bond_order": 0.87, "charge": 0.12}, {"atoms": "Si3–O5", "group": "O(Si)", "length_ang": 1.657, "bond_order": 0.68, "charge": -1.02, "hydrogen_bonds_accepted": 0}, {"atoms": "Si3–O9", "group": "O", "length_ang": 1.591, "bond_order": 0.94, "charge": -1.02, "hydrogen_bonds_accepted": 3}], "imaginary_modes_counted_as_real_per_cm": ["4i"]}], "barrier": {"at_25_C_kJ_per_mol": {"ωB97M-V": 48.6, "PBE0-D3(BJ)": 49.7, "r²SCAN-D4": 46.5, "LC-ωPBE-D3(BJ)": 52.5, "ωB97M-V in C-PCM": 52.4}, "range_over_the_methods_kJ_per_mol": 6.0, "that_range_as_percent_of_ωB97M-V's_barrier": 12, "by_ωB97M-V_it_runs": "from the separate reactants to held point 1", "its_parts_by_ωB97M-V_kJ_per_mol": {"energy_in_a_vacuum": -46.4, "the_continuum": 18.7, "zero_point_energy": 12.1, "thermal_enthalpy": -4.8, "minus_T_times_entropy": 69.0}, "the_same_rise_by_the_structures'_B3LYP-D4_kJ_per_mol": 49.8}, "rates": [{"celsius": 25, "barrier_by_ωB97M-V_kJ_per_mol": 48.6, "log10_of_the_rate_per_second_with_1_mol_per_L_of_etchant": {"ωB97M-V": 4.3, "PBE0-D3(BJ)": 4.1, "r²SCAN-D4": 4.6, "LC-ωPBE-D3(BJ)": 3.6, "ωB97M-V in C-PCM": 3.6}, "log10_of_the_dilute_rate_constant_from_the_separate_reactants_by_ωB97M-V_L_per_mol_s": 4.3}, {"celsius": 80, "barrier_by_ωB97M-V_kJ_per_mol": 60.7, "log10_of_the_rate_per_second_with_1_mol_per_L_of_etchant": {"ωB97M-V": 3.9, "PBE0-D3(BJ)": 3.7, "r²SCAN-D4": 4.2, "LC-ωPBE-D3(BJ)": 3.3, "ωB97M-V in C-PCM": 3.3}}], "other_minima": [{"point": "intermediate 2", "what": "an intermediate with the bond broken and a new group on the centre", "molecules": "GeSi₃H₁₀O₄ + GeH₃⁻ + 3 H₂O", "free_energy_at_25_C_kJ_per_mol": {"ωB97M-V": -4.4, "PBE0-D3(BJ)": 7.7, "r²SCAN-D4": -2.4, "LC-ωPBE-D3(BJ)": 23.5, "ωB97M-V in C-PCM": -13.7}, "energy_without_thermal_terms_by_ωB97M-V_kJ_per_mol": -82.4, "centre": "Si3", "centre's_charge": 1.55, "centre's_neighbours": [{"atoms": "Si3–Ge7", "group": "GeH₃, which leaves", "length_ang": 4.398, "bond_order": 0, "charge": -0.39}, {"atoms": "Si3–O2", "group": "O(Si)", "length_ang": 1.62, "bond_order": 0.76, "charge": -1.0, "hydrogen_bonds_accepted": 0, "angle_from_the_leaving_atom": 77}, {"atoms": "Si3–Ge4", "group": "GeH₃", "length_ang": 2.375, "bond_order": 0.9, "charge": 0.17, "angle_from_the_leaving_atom": 165}, {"atoms": "Si3–O5", "group": "O(Si)", "length_ang": 1.622, "bond_order": 0.75, "charge": -1.0, "hydrogen_bonds_accepted": 0, "angle_from_the_leaving_atom": 53}, {"atoms": "Si3–O8", "group": "O(O)", "length_ang": 1.689, "bond_order": 0.64, "charge": -0.55, "hydrogen_bonds_accepted": 1, "angle_from_the_leaving_atom": 78}]}], "ways_into_side_wells": [{"from": "intermediate 1", "to": "intermediate 2", "point": "saddle 2", "what": "Between the two ends of its descents, Si3–Ge7 breaks.", "unstable_mode_per_cm": "66i", "that_mode_mostly_changes": ["Si3–Ge7"], "free_energy_at_25_C_kJ_per_mol": {"ωB97M-V": 19.7, "PBE0-D3(BJ)": 28.9, "r²SCAN-D4": 15.2, "LC-ωPBE-D3(BJ)": 48.0, "ωB97M-V in C-PCM": 7.8}, "energy_without_thermal_terms_by_ωB97M-V_kJ_per_mol": -62.1, "centre": "Si3", "centre's_charge": 1.43, "centre's_neighbours": [{"atoms": "Si3–Ge7", "group": "GeH₃, which leaves", "length_ang": 3.08, "bond_order": 0.27, "charge": -0.27}, {"atoms": "Si3–O2", "group": "O(Si)", "length_ang": 1.667, "bond_order": 0.67, "charge": -1.02, "hydrogen_bonds_accepted": 0, "angle_from_the_leaving_atom": 171}, {"atoms": "Si3–Ge4", "group": "GeH₃", "length_ang": 2.371, "bond_order": 0.91, "charge": 0.17, "angle_from_the_leaving_atom": 80}, {"atoms": "Si3–O5", "group": "O(Si)", "length_ang": 1.648, "bond_order": 0.71, "charge": -1.0, "hydrogen_bonds_accepted": 0, "angle_from_the_leaving_atom": 87}, {"atoms": "Si3–O8", "group": "O(O)", "length_ang": 1.717, "bond_order": 0.64, "charge": -0.53, "hydrogen_bonds_accepted": 1, "angle_from_the_leaving_atom": 71}], "other_imaginary_modes_counted_as_real_per_cm": ["11i"]}], "net_reaction": {"about": "That bond's reaction with the neutral reagent, between separate molecules in the continuum with no explicit water, each at 1 mol/L but for water, which is pure. The path's own products may differ from these, as by taking up water. Against eight measured equilibria, ωB97M-V's net reactions are 28 kJ/mol (109%) too favourable for the four in which HF replaces a borate's OH, and 6 (47%) off on average for the rest.", "smiles": "OO + [SiH3]O[Si]([GeH3])([GeH3])O[SiH3] >> O + [SiH3]O[Si]([GeH3])(O[SiH3])[O][GeH3]", "free_energy_at_25_C_kJ_per_mol": {"ωB97M-V": -473.3, "PBE0-D3(BJ)": -451.0, "r²SCAN-D4": -463.4, "LC-ωPBE-D3(BJ)": -466.8, "CCSD(T)": -478.1, "ωB97M-V in C-PCM": -470.0}, "energy_without_thermal_terms_by_ωB97M-V_kJ_per_mol": -490.5}, "other_saddles_or_held_points": {"about": "These are the structures' own B3LYP-D4 energies, with no thermal terms, above the reactants' complex. None is on the paths above.", "list": [{"between": ["an intermediate with the bond broken and a new group on the centre", "an adduct"], "is_a_saddle": true, "energy_kJ_per_mol": -9.6, "changing_bonds_ang": ["Si–Ge 2.76"]}, {"between": ["the products' complex", "an intermediate with the bond broken and a new group on the centre"], "is_a_saddle": true, "energy_kJ_per_mol": 3.8, "changing_bonds_ang": ["Ge–O 2.78", "O–O 1.63", "O–H 2.06"]}, {"between": ["the reactants' complex", "an adduct"], "is_a_saddle": true, "energy_kJ_per_mol": 25.2, "changing_bonds_ang": ["Si–O 2.89", "O–H 1.22", "O–H 1.20"]}]}, "starts_in_the_search": 7770, "doubts": ["Some of these results are doubtful; see the notes after them."], "series": ["Si–GeH₃, with GeH₃ or OSiH₃ on the centre, in which what changes is the number of OSiH₃ groups on the centre", "Si(OSiH₃)₂(GeH₃)–GeH₃ with each etchant"], "structures_ang": {"the separate cluster": ["Si -0.542 -0.735 2.701", "O -0.265 -0.852 1.081", "Si 0.354 -0.154 -0.276", "Ge 0.014 -1.708 -2.064", "Ge 2.636 0.463 0.093", "O -0.474 1.237 -0.580", "Si -1.957 1.909 -0.843", "H -0.827 -2.094 3.216", "H 0.654 -0.180 3.380", "H -1.705 0.151 2.946", "H -1.479 -2.077 -2.194", "H 0.810 -3.005 -1.810", "H 0.483 -1.113 -3.408", "H 2.746 1.487 1.244", "H 3.237 1.099 -1.177", "H 3.487 -0.770 0.461", "H -2.732 1.923 0.420", "H -1.749 3.294 -1.323", "H -2.692 1.125 -1.865"], "the reactants' complex": ["Si -2.350 -1.112 1.123", "O -0.994 -0.222 0.769", "Si -0.521 1.345 0.495", "Ge -0.950 1.926 -1.784", "O 1.107 1.379 0.761", "Si 2.210 1.163 1.981", "Ge -1.623 2.787 2.064", "O 1.252 -1.981 0.252", "O 1.254 -1.879 -1.208", "O 2.481 0.386 -1.753", "O -1.224 -2.180 -2.033", "O 2.361 -4.119 -2.013", "H -1.940 -2.527 1.228", "H -3.369 -0.932 0.065", "H -2.902 -0.642 2.417", "H -0.673 0.753 -2.743", "H -0.084 3.130 -2.207", "H -2.434 2.328 -1.926", "H 1.746 0.096 2.899", "H 2.356 2.433 2.730", "H 3.499 0.789 1.362", "H -1.292 4.261 1.758", "H -1.171 2.474 3.506", "H -3.152 2.605 1.982", "H 1.928 -3.264 -1.694", "H 2.162 0.983 -1.058", "H 2.015 -0.485 -1.548", "H -1.555 -1.281 -2.172", "H -0.280 -2.051 -1.702", "H 0.507 -1.400 0.501", "H 1.639 -4.763 -2.049"], "held point 1": ["Si 1.003 -3.116 -0.955", "O 0.353 -1.767 -0.240", "Si 0.861 -0.601 0.835", "Ge 1.834 1.213 -0.390", "O 2.048 -1.279 1.756", "Si 2.399 -2.355 2.957", "Ge -1.015 -0.024 2.210", "O -1.596 0.664 -1.321", "O -2.001 -0.718 -1.571", "O -1.840 4.104 -1.804", "O -0.655 1.994 -3.291", "O -3.179 2.267 -0.098", "H 2.183 -2.738 -1.769", "H 1.414 -4.083 0.090", "H -0.048 -3.702 -1.814", "H 1.933 0.864 -1.890", "H 3.259 1.518 0.124", "H 0.992 2.495 -0.248", "H 1.197 -3.160 3.285", "H 3.484 -3.245 2.485", "H 2.846 -1.611 4.158", "H -0.772 -0.516 3.656", "H -1.213 1.504 2.262", "H -2.316 -0.670 1.695", "H -1.284 -1.215 -1.131", "H -2.331 3.549 -1.158", "H -1.375 3.445 -2.367", "H -1.011 1.378 -2.551", "H 0.308 1.964 -3.192", "H -2.609 1.543 -0.542", "H -2.869 2.296 0.819"], "intermediate 1": ["Si -0.036 -2.725 -0.163", "O -0.403 -1.112 -0.264", "Si 0.119 0.121 0.795", "Ge 2.175 1.284 0.279", "O 1.083 -1.070 1.697", "Si 1.843 -1.467 3.074", "Ge -1.366 0.529 2.650", "O -0.669 1.430 -0.201", "O -2.132 1.401 -0.231", "O -0.881 0.643 -4.313", "O 0.005 2.527 -2.571", "O -2.265 -0.480 -2.186", "H 1.404 -3.006 -0.365", "H -0.507 -3.352 1.094", "H -0.782 -3.349 -1.288", "H 3.086 0.358 -0.571", "H 2.976 1.544 1.583", "H 2.134 2.642 -0.467", "H 0.979 -2.308 3.946", "H 3.069 -2.249 2.757", "H 2.252 -0.269 3.856", "H -1.913 1.974 2.772", "H -2.612 -0.397 2.638", "H -0.673 0.232 4.010", "H -2.311 0.788 -0.992", "H -1.456 1.081 -4.959", "H -0.518 1.376 -3.750", "H -0.210 2.119 -1.690", "H 0.962 2.676 -2.541", "H -1.812 -0.125 -2.987", "H -1.540 -0.816 -1.613"], "saddle 1": ["Si 2.798 -0.913 -0.515", "O 1.349 -0.119 -0.597", "Si 0.161 0.062 0.679", "Ge -1.209 -1.794 -0.041", "O 1.223 -0.387 1.889", "Si 1.390 -0.956 3.416", "Ge -1.684 0.895 2.253", "O 0.829 2.443 -0.722", "O -0.065 1.729 0.384", "O -2.333 0.659 -2.840", "O -1.307 3.222 -2.330", "O 0.212 -0.315 -3.148", "H 2.629 -2.287 0.019", "H 3.782 -0.179 0.315", "H 3.313 -1.002 -1.903", "H -0.602 -2.706 -1.138", "H -2.591 -1.328 -0.567", "H -1.524 -2.712 1.169", "H 2.833 -1.200 3.655", "H 0.641 -2.226 3.585", "H 0.890 0.033 4.402", "H -2.076 -0.248 3.250", "H -3.027 1.260 1.555", "H -1.375 2.107 3.181", "H 0.206 -1.263 -3.351", "H -2.692 0.244 -2.040", "H -1.440 0.247 -2.951", "H -0.522 2.974 -1.792", "H -1.745 2.360 -2.507", "H 1.313 1.655 -1.054", "H 0.624 -0.255 -2.257"], "the products' complex": ["Si 0.384 1.893 -2.522", "O -0.152 0.412 -2.059", "Si -0.118 -0.741 -0.873", "Ge 0.215 -2.834 -1.962", "O -1.642 -0.749 -0.223", "Si -3.214 -0.452 -0.599", "Ge -1.106 2.323 1.648", "O 0.522 1.568 1.917", "O 0.971 -0.433 0.245", "O 0.721 -0.231 4.035", "O 1.388 -2.222 2.157", "O 3.411 0.343 -0.511", "H 1.228 2.508 -1.468", "H -0.780 2.771 -2.789", "H 1.182 1.755 -3.765", "H 1.587 -2.900 -2.673", "H -0.861 -3.115 -3.038", "H 0.169 -4.018 -0.968", "H -4.037 -0.737 0.599", "H -3.399 0.964 -1.000", "H -3.650 -1.328 -1.716", "H -1.069 3.615 2.477", "H -2.196 1.358 2.149", "H -1.270 2.605 0.145", "H 0.695 0.824 1.264", "H 0.619 0.487 3.368", "H 0.981 -1.001 3.483", "H 1.258 -1.572 1.404", "H 2.328 -2.451 2.134", "H 3.340 1.301 -0.624", "H 2.495 0.056 -0.235"], "intermediate 2": ["Si -1.824 1.251 -2.633", "O -0.534 1.619 -1.671", "Si 0.808 1.193 -0.869", "Ge 2.670 2.548 -1.452", "O 1.117 -0.384 -1.088", "Si 2.158 -1.662 -1.140", "Ge -1.928 -2.167 -0.124", "O 0.339 1.453 0.733", "O 1.442 1.057 1.593", "O -1.679 -0.427 3.887", "O 0.570 -1.236 2.527", "O -2.307 0.791 1.516", "H -1.935 2.316 -3.658", "H -1.608 -0.056 -3.291", "H -3.055 1.218 -1.814", "H 2.929 2.447 -2.968", "H 3.935 2.085 -0.707", "H 2.390 4.019 -1.095", "H 3.462 -1.199 -1.673", "H 2.350 -2.213 0.219", "H 1.587 -2.691 -2.035", "H -2.681 -3.566 0.113", "H -0.538 -2.707 0.489", "H -1.505 -2.515 -1.628", "H 1.116 0.165 1.945", "H -1.502 0.242 4.566", "H -1.987 0.083 3.094", "H 0.187 -1.752 1.789", "H -0.209 -0.994 3.088", "H -2.357 -0.043 0.980", "H -1.411 1.126 1.305"], "saddle 2": ["Si -2.198 -0.029 2.689", "O -1.583 -0.401 1.212", "Si -0.118 -0.763 0.504", "Ge -0.847 -1.602 -1.590", "O 0.483 -1.843 1.593", "Si 1.712 -2.912 1.822", "Ge 2.578 -0.964 -0.972", "O 0.682 0.755 0.572", "O 0.083 1.721 1.514", "O -1.891 2.889 0.136", "O -1.430 2.365 -2.494", "O 1.179 2.237 -1.743", "H -3.272 -1.004 3.005", "H -1.172 -0.099 3.758", "H -2.796 1.328 2.667", "H -0.186 -2.977 -1.836", "H -2.385 -1.796 -1.700", "H -0.419 -0.670 -2.741", "H 1.765 -3.913 0.731", "H 1.426 -3.608 3.101", "H 3.019 -2.222 1.931", "H 3.809 -0.229 -0.284", "H 3.362 -2.265 -1.450", "H 2.645 -0.184 -2.361", "H -0.638 2.148 0.964", "H -2.736 2.497 0.402", "H -1.812 2.705 -0.835", "H -1.577 3.137 -3.060", "H -0.449 2.327 -2.350", "H 1.034 1.735 -0.909", "H 1.731 1.638 -2.274"]}, "notes_on_the_results": {"doubts": ["The highest point of the climb is held point 1, and no saddle, so the barrier is only a rough one."]}, "run_times": ["search by a learned potential (OrbMol-v2) plus a model of solvation (31 atoms): 1,000 s on 32 vCPUs (AMD EPYC).", "convergence of saddles, with the descents to their ends, by B3LYP-D4 in C-PCM water, in PySCF, 6 runs (31 atoms): 1,079 to 1,895 s each on 16 vCPUs (AMD EPYC, Intel Xeon).", "relaxation of the lowest candidates by B3LYP-D4 in C-PCM water, in PySCF, 4 runs (31 atoms): 599 to 1,420 s each on 16 vCPUs (AMD EPYC, Intel Xeon).", "vibrations by B3LYP-D4 in C-PCM water, in PySCF, 8 runs (31 atoms): 903 to 1,889 s each on 32 vCPUs (AMD EPYC, Intel Xeon).", "def2-TZVPD single points in PySCF, in four functionals in SMD water, and in ωB97M-V also in C-PCM and a vacuum, 11 runs (31 atoms): 766 to 1,280 s each on 8 vCPUs (AMD EPYC, Intel Xeon).", "search by a learned potential (OrbMol-v2) plus a model of solvation, 5 runs (12 to 31 atoms): 128 to 1,885 s each on 16 vCPUs (AMD EPYC).", "relaxed scan of a bond by B3LYP-D4 in C-PCM water, in PySCF (31 atoms): 3,878 s on 16 vCPUs (AMD EPYC).", "relaxation of the lowest candidates by B3LYP-D4 in C-PCM water, in PySCF, 2 runs (19 to 20 atoms): 255 to 553 s each on 8 vCPUs (AMD EPYC, Intel Xeon).", "vibrations by B3LYP-D4 in C-PCM water, in PySCF, 2 runs (19 to 20 atoms): 465 to 673 s each on 16 vCPUs (AMD EPYC, Intel Xeon).", "relaxation of the lowest candidates by B3LYP-D4 in C-PCM water, in PySCF, 4 runs (3 to 12 atoms): 17 to 139 s each on 4 vCPUs (AMD EPYC).", "vibrations by B3LYP-D4 in C-PCM water, in PySCF, 4 runs (3 to 12 atoms): 7 to 170 s each on 4 vCPUs (AMD EPYC).", "search by a learned potential (OrbMol-v2) plus a model of solvation, with no result as it stopped with an error: 42 s on 16 vCPUs (Intel Xeon).", "def2-TZVPD single points in PySCF, in four functionals in SMD water, and in ωB97M-V also in C-PCM and a vacuum, 6 runs (3 to 20 atoms): 18 to 488 s each on 4 vCPUs (AMD EPYC, Intel Xeon).", "search by a learned potential (OrbMol-v2) plus a model of solvation, 2 runs (3 to 4 atoms): 10 to 60 s each on 4 vCPUs (AMD EPYC)."]}